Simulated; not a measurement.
{"step": "Ru(CH2CHCHCH2)(PhEt)* → Ru(CH2CHCHCH2)* + PhEt*", "covered_by": "O*, 10 in the cell, or 5.9 a nm²", "abbreviations": {"PhEt": "ethylbenzene, C8H10"}, "face": "Ru(10-15)", "about": "Part of a network of reactions for the thermal atomic layer deposition of Ru on itself. The slab was cut from the crystal at rev-vdW-DF2's lattice (a = 2.711, c = 4.276 Å), and is 7.2 Å thick, with its lowest 50% of atoms held. It has narrow (0001) terraces, between steps of both close-packed sorts. In rev-vdW-DF2's tests of this slab with Cl, CO and an adatom, a finer k-mesh than the energies' moved an energy of adsorption by up to 0.01 eV (0.6%), a wider cell (where the site was the same) by 0.01 eV (0.6%), and more held layers by 0.13 eV (7.0%), where the percentages are of those energies' mean size.", "method": "Plane-wave PAW DFT in our DFT code. rev-vdW-DF2 made the structures and vibrations, from starts that learned potentials proposed, and r²SCAN+rVV10, optB88-vdW and RPBE are single points on those structures. optB88-vdW is close kin to rev-vdW-DF2, so their agreement shows little. RPBE has no dispersion, so it binds large fragments too weakly, to the slab and to each other. A star marks what is adsorbed. Energies are electronic, with no zero-point energy unless they say so. PET-MAD ran with D3 dispersion. The slab is Ru100, with its lowest 50 atoms held, in a cell of 1.69 nm² by 25 Å, with a dipole correction. Its k-mesh is 2×2 shifted for structures and 2×2 shifted for energies, which are extrapolated from a Gaussian smearing of 0.2 eV. Each energy had a search for lower electronic states. rev-vdW-DF2's also tested for a magnet, and the other methods have spin only where it found one. In a bond or a structure the slab's atoms are marked (s) and the layer's (l), and z is from the slab's highest atom under the layer alone. Atoms count as bonded within 1.22 times the sum of their covalent radii plus 0.1 Å, and hollows of different stacking aren't told apart. Wavenumbers are with the slab held still, so by the reduced mass the stretch of a bond to one of its atoms is too low, by up to about half where that atom is much the lighter. The layer is held still too, so the stretch of a heavy atom's bond to one of its light atoms can be several times too low. The layer's copies are spectators, and whatever the equation names is added to them. Every structure has that same count, which stay whole on the slab but are arranged anew, and its energy is taken against the layer alone, as its own search arranged it, which needn't be the lowest way. What is added can squeeze the spectators into the rest of a small cell, which can cost more than on a wide face at this coverage. Only a metal atom that is added, bare or in a complex, may bond to spectators, and not if one of its ligands is their like. Any other bond to one counts as another species, and so as another step. Whether such a layer would form, or last at a process's temperature, isn't tested here. Each reactant and product is at its lowest found, in a cell of its own with the whole layer. But Ru(CH2CHCHCH2)(PhEt)* was sought by landing the free molecule, so a lower form may lie behind a barrier. A path may pass through such a form, and the values still count from the given one.", "the_layer_alone_in_rev-vdW-DF2": {"copies_by_their_bonds": {"O to 3 Ru": 8, "O to 2 Ru": 2}}, "search": "The learned potential PET-MAD began 32 scans, tried tops in 80 further arrangements of the spectators, and refined the lowest. DFT tried 4 of its lowest paths, and a lower one may exist. Moves between sites, of the spectators too, are taken to be faster than the step.", "known_errors": ["Against 15 barriers of small molecules on Ru, Rh, Ir and NiAl, derived from measurements (three are those of functionals that match molecular beams, one of them RPBE), the mean absolute error was 0.41 eV (46% of the mean size) in rev-vdW-DF2, 0.50 (55%) in r²SCAN+rVV10, 0.35 (39%) in optB88-vdW and 0.16 (18%) in RPBE. On average rev-vdW-DF2 put the 7 from the gas 0.56 eV (77%) too low, the 5 splittings on the surface 0.29 eV (31%) too low and the 3 recombinations 0.28 eV (22%) too high. In rev-vdW-DF2, 29 differences between them of over 0.2 eV (0.87 on average) were 58% off, and 86% had the right sign. So rev-vdW-DF2 missed our pass mark (0.2 eV and 25%, with differences under 50% off and 85% right in sign). RPBE met it. Trends between faces are barely tested. No measured case had a halogen, a precursor or a large ligand, or was on Mo or a silicide.", "In all 26 whole reactions that were checked against tabulated enthalpies (of metal halides, carbonyls and RuO₄), all four methods put the way from the gaseous precursor to the film too far uphill, by a mean 1.6 to 1.9 eV a molecule (47% to 57% of the mean size). Their spread doesn't show this error, and how it's shared among the steps is unknown.", "That check is of clean faces. Among spectators only two values were checked, water's binding among O on Ru and CO's barrier to burning among O on Rh (with 0.44 of a layer, against the measured 0.5), and the mean absolute error was 0.18 eV (20% of the mean size) in rev-vdW-DF2, 0.33 (37%) in r²SCAN+rVV10, 0.18 (21%) in optB88-vdW and 0.27 (30%) in RPBE. These are too few for a pass.", "A lower arrangement may exist. A fragment that is no step's reactant has seldom had such a start.", "Of 161 random states and tops on covered faces, a search twice as long from another seed found one lower by over 0.1 eV for 29 (18%), by 1.12 eV at most, and only a higher one for 25. It found one for 1 of the 2 that had none.", "In 14 random cases with no spin in the narrower cells, VASP's r²SCAN+rVV10 gave the saddles' heights over their two ends within 0.008 eV of this program's on average (1.0% of their mean size), and 0.04 eV at worst."], "outcome": "On the lowest proposed path DFT couldn't converge this step's saddle, so the barrier is only an estimate, which may be too high or too low. The top is no stationary point: DFT relaxed it with its reacting coordinates held where PET-MAD's path was highest, and with springs on any other bond within the adsorbate that was about to part. Its distances from the slab were held too, as a first relaxation slid away from that point or was otherwise unsound. ", "top_above_the_free_molecule_eV": {"clean": {"rev-vdW-DF2": -4.9, "r²SCAN+rVV10": -5.38, "optB88-vdW": -4.8, "RPBE": -2.02}}, "entrance": "PET-MAD pressed the molecule through the layer onto the slab and lifted it off in several ways, and DFT relaxed only the highest point of the lowest one or two, with the height of its centre held and springs that keep its bonds from stretching far, which can raise it. A point whose layer then moved by over 0.8 Å is passed over, so the easiest way in may be lower. It lay 2.4 Å from the slab, and at -0.75 eV against the free molecule in rev-vdW-DF2. So no clear barrier over the gas was seen, but the potential may hide one further in.", "in_rev-vdW-DF2": {"apart": {"Ru(CH2CHCHCH2)(PhEt)*": "Ru to 5 Ru; C to 2 Ru (×2); C to 1 Ru (×3)"}, "at_the_top": {"bonds_to_the_slab_Å": {"Ru1–Ru(s)": [2.53, 2.57, 2.61, 2.71, 2.73], "C2–Ru(s)": [2.2], "C5–Ru(s)": [2.11], "C7–Ru(s)": [2.34, 2.37], "C20–Ru(s)": [2.35], "C22–Ru(s)": [2.25], "C24–Ru(s)": [2.27]}, "own_bonds_Å": {"C2–C5": 1.43, "C5–C7": 1.46, "Ru1–C9": 2.21, "C7–C9": 1.5, "C12–C16": 1.53, "C16–C19": 1.49, "C19–C20": 1.43, "C20–C22": 1.43, "C22–C24": 1.44, "Ru1–C26": 2.42, "C24–C26": 1.44, "Ru1–C28": 2.44, "C19–C28": 1.41, "C26–C28": 1.43}, "bader_charge_e": -0.17, "bader_charges_e": {"Ru1": 0.27, "C2": -0.18, "C5": -0.1, "C7": -0.17, "C9": -0.16, "C12": 0.01, "C16": 0.04, "C19": 0.02, "C20": -0.11, "C22": -0.11, "C24": -0.11, "C26": -0.1, "C28": -0.1}, "work_function_eV": {"the_layer_alone": 5.87, "with_it": 4.88}, "wavenumbers_cm-1": "77i 62 75 88 105 111 123 135 138 161 173 178 225 244 257 265 275 306 324 379 386 399 473 512 517 552 568 610 631 688 714 723 752 763 792 803 813 850 862 888 910 912 943 965 975 982 984 1030 1049 1061 1111 1126 1134 1164 1198 1201 1257 1311 1322 1328 1336 1340 1366 1371 1384 1399 1418 1428 1440 1461 1476 2535 2865 2902 2904 2942 2973 3016 3023 3027 3030 3042 3042 3061 3064 3071 3095", "to_the_nearest_spectators_Å": ["H13–O(l) 2.37", "H14–O(l) 2.49", "H25–O(l) 2.75"]}}, "notes_on_the_results": {"doubts": ["Ru(CH2CHCHCH2)(PhEt)* on the clean face has a ring that lies on the slab, and holds its Ru by only one carbon, so it's well on the way to splitting."]}, "run_times": ["a search for a fragment's layers with the learned potential PET-MAD (140 atoms): 4,876 s on 16 vCPUs (AMD EPYC).", "anneals by molecular dynamics, and relaxations with a learned potential, and not DFT (110 atoms): 48 s on one shared H100.", "relaxations with a learned potential, and not DFT (110 atoms): 1 s on one shared H100.", "rev-vdW-DF2 relaxation of a slab in our DFT code, 5 runs (110 atoms): 116 to 188 s each on 16 vCPUs (AMD EPYC).", "rev-vdW-DF2 single point on a slab in our DFT code, with a search for lower electronic states, 4 runs (110 to 139 atoms): 81 to 1,042 s each on 16 vCPUs (AMD EPYC).", "a search for a fragment's poses with the learned potential PET-MAD (129 atoms): 3,362 s on 16 vCPUs (Intel Xeon).", "a search for a step's saddles with the learned potential PET-MAD, 2 runs (129 to 139 atoms): 2,971 to 3,927 s each on 16 vCPUs (AMD EPYC, Intel Xeon).", "a search for a fragment's poses among spectators with the learned potential PET-MAD (139 atoms): 1,771 s on 16 vCPUs (Intel Xeon).", "rev-vdW-DF2 search for a saddle and its ends in our DFT code, with the learned potential PET-MAD choosing the steps, 2 runs (139 atoms): 4,591 to 6,851 s each on 16 vCPUs (AMD EPYC, Intel Xeon).", "r²SCAN+rVV10 single point on a slab in our DFT code, with a search for lower electronic states, 2 runs (110 to 139 atoms): 335 to 697 s each on 16 vCPUs (AMD EPYC, Intel Xeon).", "optB88-vdW single point on a slab in our DFT code, with a search for lower electronic states, 2 runs (110 to 139 atoms): 96 to 253 s each on 16 vCPUs (AMD EPYC, Intel Xeon).", "RPBE single point on a slab in our DFT code, with a search for lower electronic states, 2 runs (110 to 139 atoms): 61 to 131 s each on 16 vCPUs (AMD EPYC, Intel Xeon).", "rev-vdW-DF2 relaxation of a held top in our DFT code, with the learned potential PET-MAD choosing the steps, 2 runs (139 atoms): 225 to 234 s each on 16 vCPUs (Intel Xeon).", "rev-vdW-DF2 force constants of an adsorbate by finite differences in our DFT code, 5 runs (139 atoms): 1,273 to 3,423 s each on 16 vCPUs (AMD EPYC, Intel Xeon)."]}